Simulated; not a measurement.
{"formula": "Ta3Rh4In", "space_group": "Pmma", "property": "Bader charges", "method": {"name": "r²SCAN, with Bader's analysis of the density", "program": "our DFT code", "known_error": "In our tests on over 100 crystals, our DFT code's and VASP's mean charges of an element differed by 0.01 e in the median, and by about 0.3 e at most, in perchlorates, where our DFT code's match a calculation with all the electrons."}, "notes": ["Sites are numbered by element in the order of the structure's list, and are given only where an element's atoms differ by 0.05 e or more.", "A Bader charge is not an oxidation state: in a salt it's usually smaller, and in an alloy it also counts how the atoms share the space.", "Our own script averages the atoms' charges, and gives any maximum of the density on a bond between two like atoms of a non-metal or metalloid to those atoms.", "Electrons between the atoms, as in an electride, count as an atom's unless the density has a maximum there.", "The values leave out spin–orbit coupling."], "values": {"mean_charges_e": {"Ta": 1.21, "Rh": -1.0, "In": 0.4}, "charges_of_unlike_sites_e": {"Ta1": 1.26, "Ta2": 1.17, "Ta3": 1.19}, "mean_basin_volumes_Å3": {"Ta": 13.8, "Rh": 17.6, "In": 15.1}}, "structure": {"cell": {"a": 9.159, "b": 5.793, "c": 4.78}, "sites": [["Ta", "2a", 0, 0, 0], ["Ta", "2e", 0.25, 0, 0.392], ["Ta", "2f", 0.25, 0.5, 0.4024], ["Rh", "4h", 0, 0.2456, 0.5], ["Rh", "4k", 0.25, 0.2466, 0.8802], ["In", "2b", 0, 0.5, 0]], "relaxed_in": "r²SCAN", "starting_structure": "a calculated one from the Alexandria database"}, "ground_state": {"method": "r²SCAN", "program": "our DFT code", "energy_above_hull_meV_per_atom": 69, "magnetic_order": "none"}, "run_times": {"this_property": ["Our DFT code, r²SCAN single point with Bader charges (16 atoms, 336 k-points): 35 s on 16 vCPUs (Intel Xeon)."]}}